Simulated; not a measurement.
{"formula": "CdGa4Sb4S", "space_group": "R3m", "property": "band gap", "method": {"name": "HSE06, without phonons or spin–orbit coupling, but for the values that name the coupling", "program": "dft"}, "notes": ["The change that spin–orbit coupling makes to the gap is from HSE06 made self-consistent with it.", "In our tests on 16 gaps under 4 eV, HSE06 with the coupling was 0.2 eV narrower than measured on average, and it can be 1 eV narrower in an ionic crystal.", "The remaining notes are on the crystal's structure and ground state.", "The ground state's two gaps alone don't show whether spin–orbit coupling has inverted the bands."], "structure": {"cell": {"a": 4.289, "c": 52.384}, "sites": [["Cd", "3a", 0, 0, 0], ["Ga", "3a", 0, 0, 0.1961], ["Ga", "3a", 0, 0, 0.3946], ["Ga", "3a", 0, 0, 0.5969], ["Ga", "3a", 0, 0, 0.7952], ["Sb", "3a", 0, 0, 0.1455], ["Sb", "3a", 0, 0, 0.5463], ["Sb", "3a", 0, 0, 0.7446], ["Sb", "3a", 0, 0, 0.9471], ["S", "3a", 0, 0, 0.3505]], "relaxed_in": "r²SCAN+rVV10", "starting_structure": "a calculated one, made by putting other elements into a structure from the Materials Project or the Crystallography Open Database and relaxing it with the learned potential PET-OMat"}, "values": {"band_gap_eV": 0.76, "gap_type": "direct", "valence_top_at": "Γ", "conduction_bottom_at": "Γ", "least_direct_gap_eV": 0.76, "band_gap_with_spin_orbit_eV": 0.52, "least_direct_gap_with_spin_orbit_eV": 0.52}, "ground_state": {"method": "r²SCAN+rVV10", "program": "dft", "energy_above_hull_meV_per_atom": 8, "band_gap_eV": 0.41, "band_gap_with_spin_orbit_eV": 0.19, "magnetic_order": "none"}, "notes_on_the_results": {"on_the_method": {"known_error": "In our tests on 27 semiconductors to which it gave under 1 eV, HSE06 missed the measured gap by 0.2 eV on average."}}, "run_times": {"this_property": ["HSE06 single point with band energies, 2 runs (10 atoms, bands at 2 k-points): 62 s (49 k-points) and 80 s (64 k-points) on 16 vCPUs (AMD EPYC).", "HSE06+SOC single point (10 atoms, 49 k-points): 6.4 min on 16 vCPUs (AMD EPYC).", "HSE06+SOC single point with band energies (10 atoms, 49 k-points, bands at 3 k-points): 5.4 min on 32 vCPUs (AMD EPYC).", "Together these used 5.2 vCPU-hours."]}}